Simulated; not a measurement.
{"formula": "ScZr2Rh", "space_group": "P4mm", "property": "orbital make-up of the electronic states", "method": {"name": "r²SCAN, with Löwdin's projections of the states", "program": "our DFT code", "known_error": "In our tests on 61 crystals, our DFT code and VASP agreed within 0.05 eV on a centre and 1 point on a share nine times in ten, but another choice of orbitals often changes a share by 10 to 60% of itself, and typically moves a centre by 0.1 eV, or by 0.3 for an early metal's d and 0.7 for a metal's p."}, "notes": ["Our DFT code projects the states on free atoms' orbitals, made orthogonal by Löwdin's method, and our own script averages over energy, so counts and shares are approximate.", "A shell's centre is the mean energy of the middle 80% of its filled states, over all its element's atoms, and its marks are the means around their 10% and 90% points. Its count includes its share of the bonds, so a formally empty shell has one too.", "Energies are from the Fermi level, and states are counted down to −12 eV, or −17 for Sc 3d and Zr 4d. A shell may have gaps between its marks, so its centre is a mean and needn't be a level. Weight in a distant band can pull a mark far out, and the centre too.", "Densities of states are of both spins, and are converged to about 5%, except beside narrow peaks and in dips. Those at the Fermi level are averaged over about 0.1 eV, so beside a steep edge they take in its tail.", "The rest of the states lies in shells that aren't named, such as most elements' outer s, or in no orbital, as between the atoms. Most metals' empty p shells aren't projected on, so their neighbours' counts and shares take in part of that weight.", "The d shell of Sc is wide enough to take in part of the neighbours' states, so its weight in the filled states and at the Fermi level can be too high."], "caution": "The crystal's structure or ground state is in some doubt; see the notes after the results.", "values": {"filled_shells": {"Sc 3d": {"electrons_per_atom": 1.7, "centre_eV": -1.89, "lower_mark_eV": -3.7, "upper_mark_eV": -0.3}, "Zr 4d": {"electrons_per_atom": 3.1, "centre_eV": -1.59, "lower_mark_eV": -3.6, "upper_mark_eV": -0.4}, "Rh 4d": {"electrons_per_atom": 8.4, "centre_eV": -3.02, "lower_mark_eV": -4.0, "upper_mark_eV": -1.6}}, "states_at_the_fermi_level_per_eV_per_atom": 0.76, "mean_states_per_eV_per_atom_in_ranges_from_the_fermi_level": {"−1.5 to 0 eV": 0.96, "−0.3 to 0 eV": 0.83, "0 to 0.3 eV": 0.89, "0 to 1.5 eV": 1.09}, "shares_at_the_fermi_level_percent": {"Zr 4d": 45, "Sc 3d": 23, "Rh 4d": 16, "the rest": 16}, "states_at_the_fermi_level_per_eV_per_atom_of_its_element": {"Sc 3d": 0.7, "Zr 4d": 0.7, "Rh 4d": 0.48}}, "structure": {"cell": {"a": 3.289, "c": 7.536}, "sites": [["Sc", "1a", 0, 0, 0], ["Zr", "1a", 0, 0, 0.4212], ["Zr", "1b", 0.5, 0.5, 0.6985], ["Rh", "1b", 0.5, 0.5, 0.2078]], "relaxed_in": "r²SCAN", "starting_structure": "a calculated one from the Alexandria database"}, "ground_state": {"method": "r²SCAN", "program": "our DFT code", "energy_above_hull_meV_per_atom": 80, "magnetic_order": "ferromagnetic", "kind_of_order_is_decided_in_this_method": false}, "notes_on_the_results": {"notes": ["Within 1.5 eV of the Fermi level the density of states, per eV and atom and averaged over about 0.1 eV, is highest (1.90) at the upper end of that range. Within 1.5 eV of the Fermi level it is lowest (0.68) at the lower end of that range.", "The remaining notes are on the crystal's structure and ground state.", "The magnetic order is undecided, since the lowest states are too close to rank with confidence. DFT often gives a metal weak moments that the real one lacks, so this one's may not be real."]}, "run_times": {"this_property": ["Our DFT code, r²SCAN single point with density of states (4 atoms, 605 k-points, 3,600-point k-mesh for the density of states, spin-polarised): 49 s on 4 vCPUs (AMD EPYC)."]}}